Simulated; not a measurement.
{"material": "amorphous SiO₂/largely crystalline HfO₂ with an oxide layer of 50% Al and 50% Mg", "family": "dipole layers between amorphous silica and largely crystalline hafnia", "design": {"dopant": "Al", "codopant": "Mg", "share": 50}, "added_cations_1e14_per_cm2": {"Al": 3.63, "Mg": 3.63}, "method": "Learned potentials made this structure. NEP89 quenched the two films, and PET-MAD relaxed them, and then, with every mass set to 25 u, melted the middle of the stack at 5000 K, held it at 3200 K for 4.5 ps, cooled it to 1400 K in 9 ps and then to 100 K, and relaxed it. r²SCAN at 500 eV (PAW, Γ point, dipole correction) then relaxed it for up to 12 steps, towards 0.12 eV/Å. Atoms tagged 0 stayed where the potentials put them, and those tagged 2 moved as one body. The undoped stacks' and crystalline oxides' values were calculated beforehand in the DFT code, with the same PAW files. A threshold shift is the vacuum step of a blank, which is the same stack with a layer of HfO₂, less this stack's.", "check_against_measurements": "This method missed its check: for six elements, differences between mean shifts were 0.32 V off, where 0.25 was allowed and predicting no change gives 0.44. That supports a large change's direction, and not its size. The other quantities are unchecked. Measured with Al alone, in other stacks: +40 mV for each 10¹⁴/cm² (Suarez-Segovia et al., IEEE Electron Device Letters), and +0.12 V for 0.56 nm of its oxide (Zheng et al., IEEE Transactions on Electron Devices, 2022).", "limits": "There is no silicon channel, gate metal or fixed charge, and the layer was put at the interface by hand. The potentials have no explicit long-range electrostatics. PET-MAD's energies favour large dipoles more than r²SCAN's do, so it probably exaggerates differences between layers. The slab's free faces can set its gap. The melt's height is fixed by an assumed volume for each oxide, which the added thickness mostly repeats.", "note": "This is one small glass. Its step scatters from glass to glass by 0.6 to 1.2 V, depending on the layer, so only the mean of many is a prediction. A state's shares are as the DFT code divides it among the atoms, and another division would give other shares.", "zero_of_the_shifts": "The blank only adds HfO₂ to HfO₂, which should shift nothing, yet its vacuum step lies 0.26 ± 0.05 V from that of the stack with no layer, for an unknown cause. So the zero of these shifts is unsure by about that much, and those from the blank were mostly more negative than the measured ones.", "threshold_shift_of_all_cells_V": {"mean": -0.264, "standard_error": 0.083, "cells": 128, "mean_from_the_stack_with_no_layer": 0.0}, "r2SCAN": {"vacuum_step_hafnia_less_silica_eV": -0.034, "slab_gap_eV": 3.503, "highest_filled_state_shares": {"O": 0.96, "Si": 0.0, "Hf": 0.04, "Mg": 0.0, "Al": 0.0}, "lowest_empty_state_shares": {"O": 0.59, "Si": 0.16, "Hf": 0.2, "Mg": 0.04, "Al": 0.02}, "threshold_shift_V": -1.791, "largest_force_left_eV_per_angstrom": 0.066, "dopants": {"Al": {"effective_coordination_number": 4.4, "oxygen_bond_angstrom": 1.798, "share_of_its_oxygens_on_Si": 0.56, "share_of_its_oxygens_on_Hf": 0.69}, "Mg": {"effective_coordination_number": 4.07, "oxygen_bond_angstrom": 2.045, "share_of_its_oxygens_on_Si": 0.59, "share_of_its_oxygens_on_Hf": 0.65}}, "Si_O_Si_bridges": 40, "oxygens_on_one_Si": 17, "O_O_bonds": 0}, "structure_from_the_learned_potentials": {"cell_angstrom": [10.5, 10.5, 28.0], "elements": "O Si O O O O O O Si Si O O O Si O O O Si O O Si O O O Si Si O Si Si Si Si O O O O O O Si Si O Si O Si O O O O O Si Si O O O Si O O O Si O O Si O Si O O Si Si O O O O O Hf O O O Hf O O O O O O O O O Hf O Hf O O O O O O O Hf O O O O O Hf O Hf O O O Hf O Hf Hf Hf O O O Hf O Hf Hf O O O Hf Hf O Hf O Hf O O Hf O O O Hf O Hf Hf Hf O Hf O O O Mg Al O O Mg Mg Al O O O O O Mg O Al O Al", "tags": "110000110001111101010001101100011000100010010101110001001001010101101000212111222211222212122122111221111212222212121111211221222122111112122111111111111111111111", "positions_angstrom": [[2.446, 5.724, 13.242], [0.62, 1.382, 9.114], [7.84, 9.416, 5.603], [8.157, 5.403, 7.392], [1.144, 0.239, 5.85], [3.814, 4.537, 5.59], [7.01, 8.381, 10.016], [6.581, 0.727, 9.722], [5.002, 1.686, 6.125], [2.759, 5.348, 6.553], [5.724, 2.92, 5.379], [6.223, 1.817, 12.78], [4.787, 9.04, 10.13], [1.687, 1.572, 15.859], [8.543, 6.342, 11.757], [5.488, 7.308, 12.164], [7.448, 3.324, 8.901], [9.666, 6.608, 10.604], [1.737, 1.59, 7.972], [0.171, 1.263, 16.612], [8.158, 5.497, 5.765], [0.932, 2.723, 5.652], [3.029, 6.828, 5.971], [9.265, 5.208, 9.696], [8.743, 9.278, 13.459], [9.995, 9.21, 8.655], [9.865, 8.093, 9.916], [1.23, 5.13, 12.386], [6.322, 9.556, 6.169], [4.019, 7.942, 6.587], [8.679, 4.283, 8.442], [5.334, 6.122, 9.93], [7.552, 10.178, 12.858], [1.177, 5.092, 6.452], [6.14, 9.698, 7.787], [0.122, 8.522, 5.607], [1.699, 3.721, 11.597], [4.744, 5.787, 8.449], [5.435, 4.437, 5.834], [9.903, 0.354, 8.705], [5.61, 7.65, 10.572], [5.652, 0.36, 5.508], [0.051, 3.935, 6.229], [6.96, 4.292, 12.317], [9.838, 3.474, 7.624], [5.468, 2.925, 10.467], [8.956, 8.503, 7.643], [1.431, 1.084, 10.548], [0.771, 2.461, 11.179], [6.195, 2.236, 9.15], [4.578, 7.365, 8.023], [5.369, 8.294, 5.755], [9.338, 4.465, 5.276], [6.478, 0.568, 13.751], [8.583, 6.984, 5.364], [2.973, 9.179, 6.496], [10.434, 2.723, 9.788], [1.333, 9.26, 6.453], [5.412, 1.902, 7.67], [4.447, 3.736, 12.981], [9.041, 8.372, 6.021], [1.036, 0.862, 14.325], [1.845, 1.586, 6.352], [5.164, 10.295, 14.257], [5.596, 4.886, 7.396], [5.668, 3.209, 12.135], [6.152, 9.685, 9.394], [3.397, 1.702, 5.942], [10.124, 2.266, 12.297], [3.217, 5.222, 8.135], [0.969, 8.95, 8.01], [6.674, 5.241, 5.135], [6.458, 7.828, 22.439], [8.014, 8.342, 16.668], [10.414, 6.089, 22.812], [2.574, 7.709, 17.742], [6.571, 10.103, 16.947], [9.503, 2.648, 19.123], [2.356, 9.585, 22.859], [5.161, 9.576, 22.808], [2.675, 4.33, 21.035], [10.455, 4.341, 20.849], [5.15, 0.822, 17.453], [5.472, 6.124, 14.63], [2.357, 6.079, 22.853], [7.93, 0.831, 21.048], [6.456, 0.828, 22.435], [7.602, 9.581, 22.865], [9.849, 4.53, 18.509], [10.461, 0.832, 20.852], [6.495, 9.066, 18.696], [10.406, 2.592, 22.803], [2.68, 0.83, 21.044], [9.407, 9.971, 14.817], [5.211, 7.822, 20.85], [7.933, 7.835, 21.054], [4.712, 7.823, 18.477], [3.675, 2.623, 19.228], [2.386, 2.355, 17.19], [5.204, 4.327, 20.842], [2.35, 2.584, 22.854], [2.731, 0.223, 16.08], [8.172, 7.877, 18.536], [3.648, 9.468, 19.23], [3.29, 4.289, 18.072], [10.463, 7.846, 20.859], [4.883, 8.77, 16.564], [7.927, 4.336, 21.042], [3.795, 6.079, 21.326], [7.598, 2.581, 22.854], [9.045, 6.085, 21.338], [1.207, 4.333, 22.432], [0.966, 9.329, 14.178], [5.21, 0.824, 20.847], [0.501, 7.684, 15.241], [5.16, 6.072, 22.804], [1.333, 6.455, 16.686], [9.252, 9.508, 19.263], [1.327, 8.482, 19.101], [6.971, 6.239, 13.215], [5.156, 2.58, 22.801], [10.496, 7.606, 17.964], [4.961, 4.086, 16.958], [1.213, 7.835, 22.442], [1.207, 0.834, 22.437], [3.916, 6.002, 19.115], [3.796, 9.58, 21.331], [7.602, 6.078, 22.863], [9.04, 2.585, 21.329], [1.752, 2.986, 14.879], [10.412, 9.593, 22.823], [3.791, 2.581, 21.324], [1.336, 10.397, 18.603], [7.994, 4.189, 17.134], [6.352, 6.615, 17.909], [9.992, 0.782, 18.579], [1.299, 5.008, 18.352], [6.453, 4.329, 22.43], [3.4, 0.883, 18.29], [9.049, 9.585, 21.343], [2.681, 7.833, 21.047], [6.342, 5.3, 16.468], [10.16, 5.236, 16.432], [8.844, 6.05, 19.237], [10.172, 9.032, 12.694], [3.276, 4.258, 14.472], [0.285, 2.687, 13.903], [0.601, 6.171, 11.29], [2.928, 8.655, 14.2], [3.922, 7.027, 13.549], [9.085, 7.244, 15.478], [8.954, 4.235, 15.654], [7.967, 5.456, 14.873], [9.309, 2.675, 14.931], [10.484, 4.53, 13.307], [7.235, 0.858, 15.176], [8.361, 0.628, 17.353], [8.897, 4.187, 11.938], [8.064, 7.864, 13.884], [3.937, 9.63, 15.306], [2.823, 5.276, 16.181], [9.006, 1.012, 15.709]]}, "structure_after_r2SCAN": {"cell_angstrom": [10.5, 10.5, 28.0], "elements": "O Si O O O O O O Si Si O O O Si O O O Si O O Si O O O Si Si O Si Si Si Si O O O O O O Si Si O Si O Si O O O O O Si Si O O O Si O O O Si O O Si O Si O O Si Si O O O O O Hf O O O Hf O O O O O O O O O Hf O Hf O O O O O O O Hf O O O O O Hf O Hf O O O Hf O Hf Hf Hf O O O Hf O Hf Hf O O O Hf Hf O Hf O Hf O O Hf O O O Hf O Hf Hf Hf O Hf O O O Mg Al O O Mg Mg Al O O O O O Mg O Al O Al", "tags": "110000110001111101010001101100011000100010010101110001001001010101101000212111222211222212122122111221111212222212121111211221222122111112122111111111111111111111", "positions_angstrom": [[2.493, 5.877, 13.086], [0.622, 1.38, 9.118], [7.84, 9.416, 5.603], [8.157, 5.403, 7.392], [1.144, 0.239, 5.85], [3.814, 4.537, 5.59], [6.957, 8.447, 10.008], [6.518, 0.785, 9.727], [5.002, 1.686, 6.125], [2.759, 5.348, 6.553], [5.724, 2.92, 5.379], [6.292, 2.027, 12.55], [4.714, 9.102, 10.045], [1.705, 1.814, 15.648], [8.604, 6.417, 11.708], [5.416, 7.446, 12.095], [7.448, 3.324, 8.901], [9.698, 6.639, 10.547], [1.737, 1.59, 7.972], [0.181, 1.476, 16.356], [8.158, 5.497, 5.765], [0.932, 2.723, 5.652], [3.029, 6.828, 5.971], [9.267, 5.218, 9.675], [8.754, 9.484, 13.221], [9.995, 9.21, 8.655], [9.85, 8.13, 9.893], [1.28, 5.25, 12.264], [6.322, 9.556, 6.169], [4.019, 7.942, 6.587], [8.679, 4.283, 8.442], [5.316, 6.159, 9.924], [7.56, 10.364, 12.598], [1.177, 5.092, 6.452], [6.14, 9.698, 7.787], [0.122, 8.522, 5.607], [1.715, 3.794, 11.53], [4.744, 5.787, 8.449], [5.435, 4.437, 5.834], [9.903, 0.354, 8.705], [5.536, 7.722, 10.508], [5.652, 0.36, 5.508], [0.051, 3.935, 6.229], [6.909, 4.5, 12.144], [9.838, 3.474, 7.624], [5.375, 3.07, 10.337], [8.956, 8.503, 7.643], [1.408, 1.133, 10.57], [0.758, 2.556, 11.119], [6.161, 2.286, 9.13], [4.578, 7.365, 8.023], [5.369, 8.294, 5.755], [9.338, 4.465, 5.276], [6.501, 0.76, 13.497], [8.583, 6.984, 5.364], [2.973, 9.179, 6.496], [10.465, 2.762, 9.707], [1.333, 9.26, 6.453], [5.412, 1.902, 7.67], [4.433, 3.883, 12.863], [9.041, 8.372, 6.021], [1.06, 1.117, 14.08], [1.845, 1.586, 6.352], [5.161, 10.527, 13.977], [5.596, 4.886, 7.396], [5.643, 3.405, 11.989], [6.108, 9.749, 9.387], [3.397, 1.702, 5.942], [10.052, 2.474, 12.187], [3.217, 5.222, 8.135], [0.969, 8.95, 8.01], [6.674, 5.241, 5.135], [6.443, 8.149, 22.167], [8.018, 8.606, 16.402], [10.4, 6.411, 22.541], [2.56, 8.021, 17.502], [6.566, 10.392, 16.706], [9.525, 2.944, 18.864], [2.342, 9.907, 22.588], [5.146, 9.898, 22.537], [2.66, 4.652, 20.764], [10.441, 4.663, 20.578], [5.145, 1.127, 17.148], [5.478, 6.313, 14.509], [2.342, 6.401, 22.582], [7.916, 1.153, 20.776], [6.442, 1.15, 22.164], [7.588, 9.903, 22.594], [9.864, 4.829, 18.303], [10.447, 1.154, 20.581], [6.51, 9.371, 18.435], [10.392, 2.914, 22.532], [2.666, 1.152, 20.773], [9.424, 10.214, 14.556], [5.197, 8.144, 20.579], [7.919, 8.157, 20.783], [4.712, 8.13, 18.227], [3.694, 2.927, 18.974], [2.363, 2.62, 16.982], [5.189, 4.649, 20.571], [2.336, 2.906, 22.583], [2.765, 0.497, 15.849], [8.188, 8.177, 18.276], [3.674, 9.781, 18.963], [3.286, 4.594, 17.872], [10.449, 8.168, 20.588], [4.896, 9.04, 16.3], [7.913, 4.658, 20.771], [3.78, 6.401, 21.054], [7.583, 2.903, 22.582], [9.031, 6.407, 21.067], [1.192, 4.655, 22.161], [0.971, 9.584, 13.921], [5.195, 1.145, 20.576], [0.509, 7.941, 14.979], [5.145, 6.394, 22.533], [1.346, 6.747, 16.453], [9.275, 9.808, 18.995], [1.294, 8.791, 18.842], [6.956, 6.424, 13.089], [5.141, 2.902, 22.53], [10.486, 7.904, 17.698], [4.944, 4.335, 16.738], [1.198, 8.157, 22.171], [1.193, 1.156, 22.166], [3.909, 6.315, 18.853], [3.782, 9.902, 21.06], [7.588, 6.4, 22.592], [9.026, 2.907, 21.058], [1.77, 3.229, 14.693], [10.398, 9.915, 22.552], [3.776, 2.903, 21.053], [1.348, 10.697, 18.352], [8.016, 4.438, 16.968], [6.36, 6.894, 17.704], [10.0, 1.081, 18.331], [1.31, 5.316, 18.11], [6.438, 4.651, 22.159], [3.424, 1.18, 18.057], [9.035, 9.907, 21.072], [2.667, 8.155, 20.776], [6.36, 5.522, 16.324], [10.156, 5.536, 16.204], [8.857, 6.363, 18.976], [10.18, 9.253, 12.444], [3.336, 4.447, 14.373], [0.289, 2.92, 13.763], [0.68, 6.248, 11.118], [2.925, 8.902, 13.993], [3.903, 7.21, 13.506], [9.107, 7.465, 15.263], [8.968, 4.476, 15.492], [7.968, 5.658, 14.688], [9.297, 2.92, 14.763], [10.508, 4.726, 13.179], [7.261, 1.066, 14.909], [8.361, 0.902, 17.109], [8.873, 4.3, 11.9], [8.072, 8.078, 13.662], [3.946, 9.902, 15.062], [2.845, 5.584, 15.964], [9.01, 1.237, 15.476]]}, "run_times": ["melt and quench of 2 cells with the learned potential PET-MAD, 64 runs (162 atoms): 2,383 to 5,736 s each on 4 vCPUs (AMD EPYC, Intel Xeon).", "r²SCAN relaxation, 128 runs (162 atoms): 90 to 1,083 s each on 16 vCPUs (AMD EPYC, Intel Xeon).", "HSE06 single point, 4 runs (162 atoms): 473 to 665 s each on 16 vCPUs (AMD EPYC, Intel Xeon)."]}